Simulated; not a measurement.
{"formula": "Na2HgSI2", "space_group": "Cmcm", "property": "Bader charges", "method": {"name": "r²SCAN+rVV10, with Bader's analysis of the density", "program": "our DFT code", "known_error": "In our tests on over 100 crystals, our DFT code's and VASP's mean charges of an element differed by 0.01 e in the median, and by about 0.3 e at most, in perchlorates, where our DFT code's match a calculation with all the electrons."}, "notes": ["A Bader charge is not an oxidation state: in a salt it's usually smaller, and in an alloy it also counts how the atoms share the space.", "Our own script averages the atoms' charges, and gives any maximum of the density on a bond between two like atoms of a non-metal or metalloid to those atoms.", "The values leave out spin–orbit coupling.", "The remaining notes are on the crystal's structure and ground state.", "The gap in r²SCAN+rVV10 is typically 20 to 30% too narrow, by our tests.", "With spin–orbit coupling a gap in r²SCAN+rVV10 is usually too narrow, so it needn't be nearer the real one than the gap without."], "caution": "The crystal's structure or ground state is in some doubt; see the notes after the results.", "structure": {"cell": {"a": 17.874, "b": 6.379, "c": 6.596}, "sites": [["Na", "8g", 0.1624, 0.2701, 0.25], ["Hg", "4a", 0, 0, 0], ["S", "4c", 0, 0.2646, 0.25], ["I", "8g", 0.1604, 0.7623, 0.25]], "relaxed_in": "r²SCAN+rVV10", "starting_structure": "a calculated one, made by putting other elements into a structure from the Materials Project or the Crystallography Open Database and relaxing it with the learned potential PET-OMat"}, "values": {"mean_charges_e": {"Na": 0.87, "Hg": 0.5, "S": -0.62, "I": -0.81}, "mean_basin_volumes_Å3": {"Na": 10.2, "Hg": 25.9, "S": 33.3, "I": 54.3}}, "ground_state": {"method": "r²SCAN+rVV10", "program": "our DFT code", "energy_above_hull_meV_per_atom": 23, "magnetic_order": "none"}, "notes_on_the_results": {"notes": ["The remaining notes are on the crystal's structure and ground state.", "The crystal's relaxation moved far from the starting structure."]}, "run_times": {"this_property": ["Our DFT code, r²SCAN+rVV10 single point with Bader charges (12 atoms, 120 k-points): 25 s on 4 vCPUs (Intel Xeon)."]}}